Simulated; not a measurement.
{"step": "Ru(OH)* → RuO* + H*", "face": "Ru(10-11)", "about": "Part of a network of reactions for the thermal atomic layer deposition of Ru on itself. The slab was cut from the crystal at rev-vdW-DF2's lattice (a = 2.711, c = 4.276 Å), and is 6.5 Å thick, with its lowest 50% of atoms held. In rev-vdW-DF2 its surface energy is 10% above that of the lowest face that was tried, (0001). In rev-vdW-DF2's tests of this slab with Cl, CO and an adatom, a finer k-mesh than the energies' moved an energy of adsorption by up to 0.02 eV (1.0%), a wider cell (where the site was the same) by 0.008 eV (0.4%), and more held layers by 0.09 eV (4.8%), where the percentages are of those energies' mean size.", "method": "Plane-wave PAW DFT in our DFT code. rev-vdW-DF2 made the structures and vibrations, from starts that learned potentials proposed, and r²SCAN+rVV10, optB88-vdW and RPBE are single points on those structures. optB88-vdW is close kin to rev-vdW-DF2, so their agreement shows little, and RPBE has no dispersion, so it binds large fragments too weakly. A star marks what is adsorbed. Each fragment is alone in its cell on a clean face, where a film that grows is crowded and rough. Energies are electronic, with no zero-point energy unless they say so. The slab is Ru56, with its lowest 28 atoms held, in a cell of 0.93 nm² by 22.5 Å, with a dipole correction. Its k-mesh is 2×2 shifted for structures and 3×3 for energies, which are extrapolated from a Gaussian smearing of 0.2 eV. Each energy had a search for lower electronic states. rev-vdW-DF2's also tested for a magnet, and the other methods have spin only where it found one. Wavenumbers are with the slab held still, so by the reduced mass the stretch of a bond to one of its atoms is too low, by up to about half where that atom is much the lighter. Reactants and products are each at their lowest found, and apart, from runs that aren't among those timed here. Atoms count as bonded within 1.22 times the sum of their covalent radii plus 0.1 Å, and hollows of different stacking aren't told apart.", "search": "The learned potential PET-MAD began 18 scans and 40 guesses with the bonds half made, and refined the lowest, which it also tried at 24 other places. Another learned potential climbed from 32 copies of the lowest tops. DFT tried 3 of the lowest paths, and a lower one may exist. Moves between sites and conformers are taken to be faster than the step. One calculator jumped between all these structures, which is the likely cause of any warning on its trajectory's energy.", "known_errors": ["Against 15 barriers of small molecules on Ru, Rh, Ir and NiAl, derived from measurements (three are those of functionals that match molecular beams, one of them RPBE), the mean absolute error was 0.41 eV (46% of the mean size) in rev-vdW-DF2, 0.50 (55%) in r²SCAN+rVV10, 0.35 (39%) in optB88-vdW and 0.16 (18%) in RPBE. On average rev-vdW-DF2 put the 7 from the gas 0.56 eV (77%) too low, the 5 splittings on the surface 0.29 eV (31%) too low and the 3 recombinations 0.28 eV (22%) too high. In rev-vdW-DF2, 29 differences between them of over 0.2 eV (0.87 on average) were 58% off, and 86% had the right sign. So rev-vdW-DF2 missed our pass mark (0.2 eV and 25%, with differences under 50% off and 85% right in sign). RPBE met it. Trends between faces are barely tested. No measured case had a halogen, a precursor or a large ligand, or was on Mo or a silicide.", "In all 26 whole reactions that were checked against tabulated enthalpies (of metal halides, carbonyls and RuO₄), all four methods put the way from the gaseous precursor to the film too far uphill, by a mean 1.6 to 1.9 eV a molecule (47% to 57% of the mean size). Their spread doesn't show this error, and how it's shared among the steps is unknown.", "A random 162 steps were searched again on PET-MAD alone, about three times as hard and from another seed. In rev-vdW-DF2 its top was over 0.1 eV lower (about 14% of a typical barrier) in 24, and that much higher in 11. Only 10 of the lower ones were converged saddles that lead to the products, and those were at most 0.5 eV lower.", "As a test of the program alone, VASP made r²SCAN+rVV10 single points on the same structures for 1099 steps of smaller fragments without spin. Its barriers differed from our DFT code's by a mean 0.004 eV (0.6% of their mean size), and by at most 0.03."], "outcome": "The top is a saddle that was converged on DFT's forces, with a negative curvature along its mode. DFT relaxations from its two sides gave the structures before and after it. Those could stop at 0.05 eV/Å, so either may be a shelf and no true minimum.", "top_above_the_reactants_eV": {"rev-vdW-DF2": 1.28, "r²SCAN+rVV10": 1.31, "optB88-vdW": 1.34, "RPBE": 1.63, "range": "0.35 eV, 25% of their mean size (0.06 eV without RPBE)"}, "reaction_energy_eV": {"rev-vdW-DF2": -0.14, "r²SCAN+rVV10": -0.25, "optB88-vdW": -0.07, "RPBE": 0.17, "range": "0.42 eV, 267% of their mean size (0.18 eV without RPBE)", "signs": "differ, but only by RPBE's"}, "rates": {"about": "By transition-state theory, at kT/h over the highest in free energy of the top and the two sides, with no tunnelling, diffusion or count of equivalent paths. Where two fragments meet, a constant is per site, and is to be multiplied by both coverages. The adsorbate's atoms vibrate harmonically on a rigid slab, with imaginary modes and those under 50 cm⁻¹ raised to that, which understates the entropy of what is loosely bound.", "°C": [200, 300, 400], "forward": {"rev-vdW-DF2_zero_point_change_to_the_top_eV": -0.17, "rev-vdW-DF2_prefactor_over_the_top_at_300_°C_per_s": "3.1e+11", "log10_rate_constant_per_s": {"rev-vdW-DF2": [-0.3, 1.7, 3.2], "r²SCAN+rVV10": [-0.7, 1.5, 3.0], "optB88-vdW": [-1.0, 1.2, 2.8], "RPBE": [-4.1, -1.4, 0.5], "range": [3.8, 3.1, 2.7], "range_without_RPBE": [0.7, 0.5, 0.4]}}, "backward": {"rev-vdW-DF2_zero_point_change_to_the_top_eV": -0.08, "rev-vdW-DF2_prefactor_over_the_top_at_300_°C_per_s": "1.6e+13", "log10_rate_constant_per_s": {"rev-vdW-DF2": [-1.0, 1.5, 3.3], "r²SCAN+rVV10": [-2.6, 0.3, 2.3], "optB88-vdW": [-0.9, 1.6, 3.4], "RPBE": [-1.5, 1.1, 3.0], "range": [1.7, 1.3, 1.1], "range_without_RPBE": [1.7, 1.3, 1.1]}}}, "in_rev-vdW-DF2": {"apart": {"Ru(OH)*": "Ru to 4 Ru", "RuO*": "Ru to 4 Ru; O to 2 Ru", "H*": "H to 3 Ru"}, "along_the_path": {"before": {"eV_against_the_top_on_the_structures_mesh": -0.26, "parting_O2–H3_Å": 0.98, "bonded": "Ru to 4 Ru; O to 2 Ru"}, "top": {"eV_against_the_top_on_the_structures_mesh": 0.0, "parting_O2–H3_Å": 1.24, "bonded": "Ru to 4 Ru; O to 2 Ru"}, "after": {"eV_against_the_top_on_the_structures_mesh": -0.97, "parting_O2–H3_Å": 2.69, "bonded": "Ru to 4 Ru; O to 2 Ru; H to 2 Ru"}}, "at_the_top": {"bonds_to_the_slab_Å": {"Ru1–Ru(s)": [2.42, 2.43, 2.58, 2.6], "O2–Ru(s)": [2.08, 2.09]}, "own_bonds_Å": {"Ru1–O2": 2.13, "O2–H3": 1.24}, "bader_charge_e": -0.5, "bader_charges_e": {"Ru1": 0.18, "O2": -0.91, "H3": 0.22}, "work_function_eV": {"clean": 5.2, "with_it": 4.91}, "d_band_centre_of_the_bonded_atoms_when_clean_eV": -1.38, "largest_move_of_a_slab_atom_Å": 0.12, "wavenumbers_cm-1": "1241i 113 152 195 292 322 475 519 902", "structure_Å": "Ru1 0.00 0.00 1.52; O2 -0.02 2.13 1.46; H3 -0.09 3.33 1.15; Ru(s) 1.15 1.57 -0.18; Ru(s) 1.16 -1.21 -0.23; Ru(s) -1.51 1.58 0.11; Ru(s) -1.50 -1.25 0.08"}}, "run_times": ["a search for a fragment's poses with the learned potential PET-MAD (59 atoms): 102 s on 16 vCPUs (AMD EPYC).", "a search for a step's saddles with the learned potential PET-MAD (59 atoms): 868 s on 16 vCPUs (AMD EPYC).", "rev-vdW-DF2 search for a saddle and its ends in our DFT code, with the learned potential PET-MAD choosing the steps (59 atoms): 1,462 s on 16 vCPUs (Intel Xeon).", "rev-vdW-DF2 relaxation of a slab in our DFT code (56 atoms): 27 s on 16 vCPUs (AMD EPYC).", "rev-vdW-DF2 single point on a slab in our DFT code, with a search for lower electronic states, 3 runs (56 to 59 atoms): 19 to 218 s each on 16 vCPUs (AMD EPYC).", "r²SCAN+rVV10 single point on a slab in our DFT code, with a search for lower electronic states, 2 runs (56 to 59 atoms): 111 to 134 s each on 16 vCPUs (AMD EPYC).", "optB88-vdW single point on a slab in our DFT code, with a search for lower electronic states, 2 runs (56 to 59 atoms): 37 to 45 s each on 16 vCPUs (AMD EPYC).", "RPBE single point on a slab in our DFT code, with a search for lower electronic states, 2 runs (56 to 59 atoms): 38 to 65 s each on 16 vCPUs (AMD EPYC, Intel Xeon).", "searches for saddles and their ends with a learned potential, and not DFT (59 atoms): 11 s on one shared H100.", "rev-vdW-DF2 force constants of an adsorbate by finite differences in our DFT code (59 atoms): 293 s on 16 vCPUs (Intel Xeon)."]}